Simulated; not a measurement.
{"formula": "CrV2(PO4)3", "space_group": "C2/c", "property": "effective masses", "method": {"name": "r²SCAN+U without spin–orbit coupling or phonons, as the bare bands' conductivity masses, averaged over each edge's carriers at 300 K", "program": "The DFT code and BoltzTraP2 26.3.1"}, "notes": ["A carrier's mass is the harmonic mean over directions.", "The distance to the next band is the least at one k-point, among the states within 0.1 eV of the edge.", "The moments are held in their order, which a real crystal may have lost at 300 K. Another order, even of nearly the same energy, can halve or double a heavy mass.", "Values are capped at 50 mₑ. A heavier mass is only rough, and the interpolation's noise can make it far too light.", "These masses can depend strongly on the U, and with the same U two codes differed by a quarter in one of our tests. Real carriers in such a crystal may hop as small polarons, which are left out.", "Coordinates of k are in the reciprocal axes of the conventional cell.", "The remaining notes are on the crystal's structure and ground state.", "The crystal's structure is within 0.1 Å of space group R-3c.", "In our tests on oxides, the gap in r²SCAN with a U missed measured ones by 0.5 eV on average, and was about as often too wide as too narrow.", "r²SCAN+U can choose the wrong magnetic order, or give one to a crystal that really has none.", "With a U, an order of the d orbitals can distort a crystal far more than it really does."], "caution": "Some of these results are doubtful; see the notes after them.", "values": {"electron_mass_mₑ": 20, "electron_masses_by_direction_mₑ": {"along a": 9.9, "along b": 23, "normal to the ab plane": "over 50"}, "electron_density_of_states_mass_mₑ": 13, "effective_density_of_conduction_states_at_300_K_per_cm3": 1.2e+21, "conduction_bottom_at": "zone-boundary point k = (1, 0, 0)", "distance_to_the_next_conduction_band_of_its_spin_eV": 0.08, "hole_mass_mₑ": 18, "hole_masses_by_direction_mₑ": {"along b": 9.7, "at 24° from the normal to the ab plane": 19, "at 4° from [10−1]": "over 50"}, "hole_density_of_states_mass_mₑ": 15, "effective_density_of_valence_states_at_300_K_per_cm3": 1.4e+21, "valence_top_at": "zone-boundary point k = (0.5, 0.5, 0)", "distance_to_the_next_valence_band_of_its_spin_eV": 0.0}, "structure": {"cell": {"a": 14.31, "b": 8.533, "c": 8.261, "beta": 122.99}, "sites": [["Cr", "4c", 0.25, 0.25, 0], ["V", "8f", 0.1099, 0.2498, 0.1442], ["P", "4e", 0, 0.5457, 0.25], ["P", "8f", 0.1469, 0.1023, 0.5466], ["O", "8f", 0.034, 0.142, 0.5046], ["O", "8f", 0.0566, 0.448, 0.1757], ["O", "8f", 0.0947, 0.344, 0.9039], ["O", "8f", 0.1653, 0.1605, 0.3934], ["O", "8f", 0.1733, 0.0781, 0.0611], ["O", "8f", 0.2317, 0.1698, 0.7527]], "relaxed_in": "r²SCAN+U (U = 1 eV on Cr and 1 eV on V)", "starting_structure": "a calculated one from the Materials Project"}, "ground_state": {"method": "r²SCAN+U", "program": "dft", "energy_above_hull_meV_per_atom": 60, "magnetic_order": "antiferromagnetic"}, "notes_on_the_results": {"notes": ["Electrons, whose edge lies at the zone-boundary point k = (1, 0, 0): 9.94 mₑ along a, 23.1 along b and 300 normal to the ab plane, with a harmonic mean of 20.4. Their density-of-states mass, with all bands and valleys, is 12.9 mₑ. At the edge's own wavevector, the next band of its spin lies 0.21 eV higher. Among the states within 0.1 eV of the edge, that vertical distance falls to about 0.08 eV.", "Holes, whose edge lies at the zone-boundary point k = (0.5, 0.5, 0): 9.71 mₑ along b, 19.2 at 24° from the normal to the ab plane and 140 at 4° from [10−1], with a harmonic mean of 18.5. Their density-of-states mass, with all bands and valleys, is 14.5 mₑ. At the edge's own wavevector, the next band of its spin lies 0.19 eV lower. Among the states within 0.1 eV of the edge, that vertical distance falls to zero.", "The gap of these bands, 0.95 eV, is well under HSE06's, 2.33, but HSE06 can overstate the gaps of such compounds, so either may be the nearer.", "The remaining notes are on the crystal's structure and ground state.", "The crystal's relaxation began in space group R-3c with 36 atoms in the primitive cell, and didn't keep that symmetry."], "on_the_method": {"known_error": "We have no test on magnets or on bands as narrow as its electrons' and holes', whose masses depend strongly on the functional and the U, and whose real carriers often hop as small polarons."}}, "run_times": {"this_property": ["r²SCAN+U single point with band energies, 5 runs (36 atoms, 105 k-points, spin-polarised): from 1.9 min (bands at 298 k-points) to 8.9 min (bands at 320 k-points) on 16 vCPUs, summing to 23 min.", "BoltzTraP2, band interpolation and Boltzmann transport (36 atoms, 12 bands, 499 irreducible k-points): 7 s on 4 vCPUs (AMD EPYC).", "Together these used 6.2 vCPU-hours."]}}